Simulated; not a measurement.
{"formula": "NaVSi2O6", "space_group": "C2/c", "property": "the elastic constants, and the bulk, shear and Young's moduli", "method": {"name": "small strains, starting from the crystal as relaxed in LAK", "program": "VASP 6.6.1", "run_in": "LAK", "as_run": ["VASP strained the relaxed crystal, in LAK."], "in_general": "The cell is strained slightly along each independent direction, its atoms are relaxed, and the elastic constants are read from the stresses, in the ground state's own method and magnetic order. The moduli are Hill's means for a dense polycrystal at 0 K. They say how a perfect crystal gives at first, and nothing of when it yields or breaks. Our DFT code, VASP or ABINIT gives the forces and stresses, and our own scripts fit the constants to them. Outside our DFT code they also relax the atoms, and they correct VASP's stress for its cutoff."}, "notes": ["VASP strained the relaxed crystal, in LAK."], "structure": {"cell": {"a": 9.683, "b": 8.739, "c": 5.322, "beta": 106.89}, "sites": [["Na", "4e", 0, 0.2007, 0.25], ["V", "4e", 0, 0.5945, 0.25], ["Si", "8f", 0.2072, 0.0902, 0.7542], ["O", "8f", 0.1175, 0.4191, 0.15], ["O", "8f", 0.1364, 0.2559, 0.6885], ["O", "8f", 0.1471, 0.0085, 0.9797]], "relaxed_in": "LAK", "starting_structure": "a measured one from the Crystallography Open Database"}, "values": {"bulk_modulus_in_GPa": 129, "shear_modulus_in_GPa": 77, "Young's_modulus_in_GPa": 193}, "notes_on_the_results": {"notes": ["Elastic constants in GPa (atoms relaxed under strains of about 1%, x along a and y in the plane of a and b): C₁₁ = 231, C₁₂ = 95.0, C₁₃ = 56.8, C₂₂ = 218, C₂₃ = 67.1, C₃₃ = 299, C₄₄ = 71.6, C₅₅ = 53.1, C₆₆ = 102, C₁₅ = 13.8, C₂₅ = 15.8, C₃₅ = 16.1, C₄₆ = −4.7.", "A polycrystal, by Hill's mean: bulk modulus 129 GPa, shear modulus 77.2 GPa, Young's modulus 193 GPa, Poisson's ratio 0.25."]}, "run_times": {"this_calculation": ["The learned potential PET-OMat, finite-difference Hessian to precondition DFT's relaxation, 9 runs (20 atoms): 13 to 19 s each on 4 vCPUs (AMD EPYC), summing to 2.5 min.", "VASP, LAK relaxation in a fixed cell for the elastic constants, 5 runs (20 atoms, 90 k-points, spin-polarised): from 23 min (4 steps) to 72 min (7 steps) on 16 vCPUs (AMD EPYC), summing to 3.8 h.", "VASP, LAK relaxation in a fixed cell for the elastic constants, 4 runs (20 atoms, 90 k-points, spin-polarised): from 26 min (7 steps) to 34 min (8 steps) on 32 vCPUs (AMD EPYC), summing to 2.0 h.", "Together these used 125 vCPU-hours."]}}